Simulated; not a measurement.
{"formula": "ScMg2In5", "space_group": "I4/mmm", "property": "optical response and colour of a metal", "method": {"name": "r²SCAN", "program": "dft", "known_error": "In our tests on 21 metals, its reflectance near 633 nm missed the measured one by 4 percentage points in the median, but by 19 to 28 in copper, TiN and AuAl₂, and in an earlier test by 38 in VN."}, "notes": ["The spectrum is that of independent particles, without local fields or spin–orbit coupling. The free electrons' damping isn't calculated, but taken as 0.1 eV. The transitions between bands are smeared by 0.1 eV, and their lifetimes, which would smooth peaks and dips, are left out.", "A reflectance is a flat surface's at normal incidence, and the colour is that of its mirror reflection in daylight. They and ε are means over polarisations. The film is free-standing and has that mean ε, and the sunlight is AM1.5G. The sphere is far smaller than the wavelength, and a value for a range is a mean over photon energy. The dip is the lowest clear local minimum from 390 to 750 nm, and its place is only rough.", "The lowest plasmon is taken as the first energy at which ε₁ rises through zero with an ε₂ under 2, or under 5 if that zero is sharp. The strongest peak of energy loss can lie far higher. Over 8 eV ε₁ often grazes zero, so the plasmon can be many eV wide, and another zero could have counted. Its energy hasn't been tested against measurement."], "values": {"unscreened_plasma_energy_of_free_electrons_eV": 6.72, "least_unscreened_plasma_energy_over_polarisations_eV": 6.39, "polarisation_of_plasmon_and_onset": "none, as they are those of the mean ε", "lowest_plasmon_eV": 11.67, "interband_onset_eV": null, "reflectance_percent": {"450 nm": 72, "550 nm": 76, "633 nm": 78, "650 nm": 78}, "permittivity_at_633_nm": {"ε1": -24, "ε2": 23}, "dip_in_reflectance": {"wavelength_nm": 430, "reflectance_percent": 71}, "interband_ε2": {"0.5 eV": 111, "0.75 eV": 64, "1 eV": 47, "1.25 eV": 46, "1.5 eV": 37, "2 eV": 22, "3 eV": 12, "5 eV": 2.3}, "plasmonic_quality_−ε1/ε2_at_633_nm": 1.0, "colour_CIELAB": {"L*": 90, "a*": 0, "b*": 3, "C*": 3}, "sunlight_absorbed_by_an_opaque_piece_percent": 21, "daylight_through_a_10_nm_film_percent": 17, "width_of_hyperbolic_range_eV": 0.0, "absorption_of_a_small_sphere_in_water_um2_per_um3": {"400 to 700 nm": 10, "700 to 1350 nm": 2.3}, "mean_interband_ε2_from_800_to_2500_nm": 56}, "structure": {"cell": {"a": 7.64, "c": 6.384}, "sites": [["Sc", "2a", 0, 0, 0], ["Mg", "4c", 0, 0.5, 0], ["In", "2b", 0, 0, 0.5], ["In", "8f", 0.25, 0.25, 0.25]], "relaxed_in": "r²SCAN", "starting_structure": "a calculated one from the Alexandria database"}, "ground_state": {"method": "r²SCAN", "program": "dft", "energy_above_hull_meV_per_atom": 68, "magnetic_order": "none"}, "notes_on_the_results": {"notes": ["The free electrons' plasma energy is 6.72 eV (6.9 across c and 6.4 along c). With the transitions between bands, the lowest plasmon lies at 11.67 eV, where the mean ε₁ rises through zero and ε₂, with the free electrons' part, is 0.11.", "The mean ε₂ of the transitions between bands is already over 1 at 0.3 eV, the lowest energy that is looked at, so no onset is given. A clear window, in which it stays under 1 just above the plasmon, is looked for only where the plasmon lies under 5 eV.", "At 633 nm, depending on the polarisation, it reflects 79% across c and 77% along c, a contrast of 2 points.", "The absorption of a small sphere of it in water has no strong, clear peak between 0.5 and 5 eV, but rises to 76 μm² per μm³ by 5 eV. The sphere's plasmon needs ε₁ near −3.5 and a small ε₂."]}, "run_times": {"this_property": ["r²SCAN single point with independent-particle optics (8 atoms, 7×7×7 k-mesh, 108 bands, k·p interpolation between the k-points): 62 s on 4 vCPUs (AMD EPYC)."]}}